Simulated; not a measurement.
{"formula": "CoMn(PO4)2", "space_group": "P2_1/m", "property": "relaxed structure and formation energy", "method": {"name": "r²SCAN+U (U = 2.3 eV on Co and 1.7 eV on Mn)", "program": "dft", "known_error": "On oxides and halides with a U in our tests, it missed measured formation enthalpies by 0.03 eV per atom and volumes by 1% on average. Its competing phases and elements may have used any of our builds. Put on one zero, their energies agreed within 0.13 meV per atom in nine of ten, but about one magnetic run in fifty ended in another state."}, "notes": ["A learned potential took the relaxation's first steps, and DFT finished it. No distortion of lower symmetry was looked for, except any that an order of spins or orbitals brings, so the crystal may be unstable against one.", "The hull is built from a list of measured and predicted phases of these elements, in the same method. Most of those were relaxed by a learned potential and then loosely by DFT, which in a few left the potential's cell as it was.", "The energies of the metals with a U, and of O₂, F₂ and Cl₂, each have a shift that is fitted to measured formation enthalpies.", "A label such as P1 counts that element's sites, in the structure's order.", "The formation energy is relative to Co's fitted energy, Mn's fitted energy, black P (measured enthalpies usually start from red P or else from white P, which lies higher) and O₂'s fitted energy.", "Its gap is called direct or indirect in the zone of the magnetic cell, which is twice as large as the crystal's primitive cell and folds its bands.", "In our tests on oxides, the gap in r²SCAN with a U missed measured ones by 0.5 eV on average, and was about as often too wide as too narrow.", "r²SCAN+U can choose the wrong magnetic order, or give one to a crystal that really has none."], "caution": "Some of these results are doubtful; see the notes after them.", "structure": {"cell": {"a": 4.738, "b": 5.809, "c": 9.732, "beta": 91.42}, "sites": [["Co", "2e", 0.0687, 0.25, 0.2803], ["Mn", "2e", 0.4264, 0.25, 0.7823], ["P", "2e", 0.6034, 0.25, 0.0934], ["P", "2e", 0.8944, 0.25, 0.5942], ["O", "2e", 0.2147, 0.25, 0.6192], ["O", "2e", 0.2889, 0.25, 0.1142], ["O", "2e", 0.6628, 0.25, 0.9395], ["O", "2e", 0.8309, 0.25, 0.4414], ["O", "4f", 0.247, 0.5421, 0.3319], ["O", "4f", 0.2411, 0.5456, 0.8334]], "relaxed_in": "r²SCAN+U (U = 2.3 eV on Co and 1.7 eV on Mn)", "before_relaxation": {"source": "a calculated one from the Materials Project", "space_group": "P2_1/m", "cell": {"a": 4.836, "b": 5.922, "c": 9.906, "beta": 91.26}, "sites": [["Co", "2e", 0.0547, 0.25, 0.2813], ["Mn", "2e", 0.4362, 0.25, 0.7843], ["P", "2e", 0.5826, 0.25, 0.0981], ["P", "2e", 0.9127, 0.25, 0.5981], ["O", "2e", 0.2295, 0.25, 0.619], ["O", "2e", 0.2704, 0.25, 0.1159], ["O", "2e", 0.652, 0.25, 0.947], ["O", "2e", 0.8407, 0.25, 0.4474], ["O", "4f", 0.2248, 0.5439, 0.3278], ["O", "4f", 0.2633, 0.5499, 0.8286]]}}, "values": {"formation_energy_eV_per_atom": -2.114, "energy_above_hull_meV_per_atom": 33, "band_gap_eV": 0.99, "gap_is_direct": true, "least_direct_gap_eV": 0.99, "density_g_per_cm3": 3.77, "volume_Å3_per_atom": 11.16, "magnetic_order": "antiferromagnetic", "kind_of_order_is_decided_in_this_method": false, "net_moment_μB_per_formula_unit": 0.0, "dimensions_of_bonding": 3, "is_polar": false, "nearest_neighbours_Å": {"P–O": 1.51, "Mn–O": 1.86, "Co–O": 1.95}, "neighbours": {"Co": "6 O (2 at 1.95, 2 at 1.96 and 2 at 2.17 Å) [CoO₆ octahedron, uneven bonds, angles 66 to 120°]", "Mn": "6 O (4 at 1.86 to 2.00 and 2 at 2.27 Å) [MnO₆ octahedron, uneven bonds, angles 64 to 119°]", "P1 and P2": "4 O at 1.51 to 1.56 Å", "O1 and O3": "1 P at 1.53 Å and 1 Mn at 1.86 to 1.87 Å (P–O–Mn 130 to 133°)", "O2 and O4": "1 P at 1.51 Å and 1 Co at 1.95 Å (P–O–Co 132 to 133°)", "O5": "1 P at 1.56 Å, 1 Co at 1.96 Å (P–O–Co 127°) and 1 Mn at 2.27 Å", "O6": "1 P at 1.56 Å, 1 Mn at 2.00 Å and 1 Co at 2.17 Å"}, "shortest_distances_of_other_pairs_Å": {"Co–Mn": 3.77}, "lowest_mixture_of_other_formulas": [{"formula": "MnPO4", "space_group": "P2_1/c", "share_of_atoms": 0.5, "formation_energy_eV_per_atom": -2.34, "structure_is_by_analogy": true}, {"formula": "Co2P2O7", "space_group": "P2_1/c", "share_of_atoms": 0.458, "formation_energy_eV_per_atom": -2.133, "structure_is_from": "the Materials Project"}, {"formula": "O2", "share_of_atoms": 0.042}], "energy_above_that_mixture_meV_per_atom": 33}, "notes_on_the_results": {"notes": ["Through its 6 O, Co shares an edge with 1 P, and corners with 4 Mn and 4 P. Through its 6 O, Mn shares an edge with 1 P, and corners with 4 Co and 4 P. Through its 4 O, P1 shares an edge with 1 Co, and corners with 1 Co and 3 Mn. Through its 4 O, P2 shares an edge with 1 Mn, and corners with 3 Co and 1 Mn.", "No other structure of this formula was found to lie lower.", "Occupations of the d shells' natural orbitals, out of 1 for each spin, with U = 2.3 eV on Co and 1.7 eV on Mn: Co, majority 1.00 × 3, 0.99 × 2 and minority 1.00, 0.31, 0.29, 0.14, 0.13; Mn, majority 0.99 × 3, 0.98, 0.43 and minority 0.23, 0.12, 0.09, 0.07, 0.06.", "The electrons with a U may settle in several states, and this is the lowest that a search found in this cell."]}, "run_times": {"relaxation_and_ground_state": ["The learned potential PET-OMat, first guess at the structure, which DFT may not use (24 atoms): 13 s on 4 vCPUs (AMD EPYC).", "r²SCAN+U single point, 19 runs (spin-polarised): from 15 s (24 atoms, 72 k-points, light settings) to 71 s (24 atoms, 144 k-points) on 4 vCPUs, summing to 11 min.", "r²SCAN+U single point, 12 runs (spin-polarised): from 8 s (24 atoms, 36 k-points) to 52 s (24 atoms, 192 k-points) on 16 vCPUs, summing to 5.0 min.", "r²SCAN+U single point, 3 runs (48 atoms, spin-polarised, light settings): from 4 s to 4 s (both of those: 32 k-points) on one H100 GPU, summing to 11 s.", "r²SCAN+U search for the lowest filling of the orbitals, 2 runs (spin-polarised, light settings): 63 s (24 atoms, 12 k-points) and 11 min (48 atoms, 9 k-points) on 4 vCPUs.", "r²SCAN+U relaxation, 2 runs (spin-polarised): 43 s (24 atoms, 72 k-points, 7 steps) and 75 s (48 atoms, 40 k-points, 9 steps) on 16 vCPUs (AMD EPYC).", "r²SCAN+U relaxation, 2 runs (spin-polarised): 1.7 min (48 atoms, 16 k-points, 14 steps) and 3.0 min (24 atoms, 72 k-points, 18 steps) on 4 vCPUs.", "r²SCAN+U relaxation (24 atoms, 168 k-points, spin-polarised, 24 steps): 18 s on one H100 GPU.", "r²SCAN+U single point, with its SCF unconverged (48 atoms, 84 k-points, spin-polarised): 8.2 min on 16 vCPUs (AMD EPYC).", "r²SCAN+U single point, with its SCF unconverged (48 atoms, 12 k-points, spin-polarised, light settings): 3.7 min on 4 vCPUs (Intel Xeon 6975P-C).", "r²SCAN+U single point (48 atoms, 84 k-points, spin-polarised): 8.1 min on 32 vCPUs (Intel Xeon).", "r²SCAN+U single point (24 atoms, 168 k-points, spin-polarised): 16 s on one H100 GPU.", "r²SCAN+U single point (48 atoms, 12 k-points, spin-polarised, light settings): 1.9 min on 16 vCPUs (AMD EPYC).", "r²SCAN+U single point with band energies, 2 runs (48 atoms, 84 k-points, spin-polarised): 60 s (bands at 20 k-points) and 92 s (bands at 72 k-points) on 16 vCPUs (AMD EPYC).", "r²SCAN+U single point with band energies (48 atoms, 84 k-points, bands at 22 k-points, spin-polarised): 5 s on one H100 GPU.", "Together these used 12 vCPU-hours and 50 s of an H100."]}}